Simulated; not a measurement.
{"series": "Loss of an alkene from OiPr in MMe2(OiPr), in the gas", "what_changes": "the central atom, M", "about": "These values are gathered from the members' own records, and the series may have further members that aren't given here. A pair of members is compared in the methods that have both. The methods disagree on it if two put it in opposite orders, each by more than any stated margin, and it's otherwise too close to tell if one is within that margin. Signs are counted likewise. A percentage is null where the mean size is within the margin. Agreement between methods doesn't show that they're right.", "quantities": [{"quantity": "the reaction's enthalpy at 298 K, in kJ/mol", "methods_and_checks": ["Single points, in Gaussian bases, on PBE0-D3(BJ) structures, with shared vibrational and spin–orbit terms. CCSD(T) is in a triple-zeta basis, with MP2's correction to quadruple zeta. A member may never have been made. The check that follows covers only the members that are marked as within it. On 16 measured enthalpies of reductive elimination (of H2, CH4, SiH4 or a halogen, mostly from groups 13 and 14), ωB97M-V is off by a mean of 11 kJ/mol (3.7%), and passes the marks that were set beforehand."], "members": [{"member": "BMe2(OiPr)", "ωB97M-V": 62.9, "PBE0-D3(BJ)": 69.7, "r²SCAN-D4": 65.8, "ωB97M(2)": 64.8, "CCSD(T)": 60.1}, {"member": "AlMe2(OiPr)", "ωB97M-V": 57.5, "PBE0-D3(BJ)": 66.2, "r²SCAN-D4": 61.6, "ωB97M(2)": 59.0, "CCSD(T)": 53.7}, {"member": "GaMe2(OiPr)", "ωB97M-V": 58.8, "PBE0-D3(BJ)": 66.8, "r²SCAN-D4": 63.1, "ωB97M(2)": 61.0, "CCSD(T)": 56.7}, {"member": "InMe2(OiPr)", "ωB97M-V": 58.3, "PBE0-D3(BJ)": 66.9, "r²SCAN-D4": 63.1, "ωB97M(2)": 60.6, "CCSD(T)": 56.9}], "agreement": {"margin": 4.0, "all methods": {"on_each_member's_sign": {"agree": 4, "disagree": 0}, "on_each_pair's_order": {"agree": 0, "disagree": 0, "too_close_to_tell": 6}}, "PBE0-D3(BJ) against ωB97M-V": {"on_each_member's_sign": {"agree": 4, "disagree": 0}, "on_each_pair's_order": {"agree": 0, "disagree": 0, "too_close_to_tell": 6}, "mean_difference": 8.03, "mean_absolute_difference_as_percent_of_the_mean_size": 13.5, "mean_absolute_difference_in_changes_between_members_as_percent_of_their_mean_size": null}, "r²SCAN-D4 against ωB97M-V": {"on_each_member's_sign": {"agree": 4, "disagree": 0}, "on_each_pair's_order": {"agree": 1, "disagree": 0, "too_close_to_tell": 5}, "mean_difference": 4.03, "mean_absolute_difference_as_percent_of_the_mean_size": 6.8, "mean_absolute_difference_in_changes_between_members_as_percent_of_their_mean_size": null}, "ωB97M(2) against ωB97M-V": {"on_each_member's_sign": {"agree": 4, "disagree": 0}, "on_each_pair's_order": {"agree": 2, "disagree": 0, "too_close_to_tell": 4}, "mean_difference": 1.98, "mean_absolute_difference_as_percent_of_the_mean_size": 3.3, "mean_absolute_difference_in_changes_between_members_as_percent_of_their_mean_size": null}, "CCSD(T) against ωB97M-V": {"on_each_member's_sign": {"agree": 4, "disagree": 0}, "on_each_pair's_order": {"agree": 1, "disagree": 0, "too_close_to_tell": 5}, "mean_difference": -2.52, "mean_absolute_difference_as_percent_of_the_mean_size": 4.3, "mean_absolute_difference_in_changes_between_members_as_percent_of_their_mean_size": null}}}, {"quantity": "the saddle point's enthalpy over the separate reactants at 298 K, in kJ/mol", "methods_and_checks": ["Single points, in Gaussian bases, on PBE0-D3(BJ) structures, with shared vibrational and spin–orbit terms. CCSD(T) is in a triple-zeta basis, with MP2's correction to quadruple zeta. A member may never have been made. The check that follows covers only the members that are marked as within it. A check on 9 measured activation energies (of β-hydride elimination from alkyls of B, Al and Ga, and of the decay of SiH4, Si2H6 and GeH4) missed its marks, as only 5 gave a saddle in PBE0. With ωB97M-V added for such saddles, 9 of the same cases give one, and ωB97M-V is off by a mean of 10 kJ/mol (6.3%), and most on Si2H6, whose saddle lies under its products. Its changes between like molecules are 83% off, and too few are clear for a verdict."], "members": [{"member": "BMe2(OiPr)", "ωB97M-V": 256.8, "PBE0-D3(BJ)": 248.3, "r²SCAN-D4": 230.2, "ωB97M(2)": 259.1, "CCSD(T)": 261.7}, {"member": "AlMe2(OiPr)", "ωB97M-V": 262.5, "PBE0-D3(BJ)": 257.6, "r²SCAN-D4": 242.8, "ωB97M(2)": 264.0, "CCSD(T)": 267.5}, {"member": "GaMe2(OiPr)", "ωB97M-V": 259.0, "PBE0-D3(BJ)": 252.6, "r²SCAN-D4": 240.0, "ωB97M(2)": 260.2, "CCSD(T)": 262.6}, {"member": "InMe2(OiPr)", "ωB97M-V": 250.3, "PBE0-D3(BJ)": 242.9, "r²SCAN-D4": 235.6, "ωB97M(2)": 253.0, "CCSD(T)": 253.3}], "agreement": {"margin": 4.0, "all methods": {"on_each_member's_sign": {"agree": 4, "disagree": 0}, "on_each_pair's_order": {"agree": 3, "disagree": 1, "too_close_to_tell": 2}}, "PBE0-D3(BJ) against ωB97M-V": {"on_each_member's_sign": {"agree": 4, "disagree": 0}, "on_each_pair's_order": {"agree": 4, "disagree": 0, "too_close_to_tell": 2}, "mean_difference": -6.8, "mean_absolute_difference_as_percent_of_the_mean_size": 2.6, "mean_absolute_difference_in_changes_between_members_as_percent_of_their_mean_size": 30.4}, "r²SCAN-D4 against ωB97M-V": {"on_each_member's_sign": {"agree": 4, "disagree": 0}, "on_each_pair's_order": {"agree": 3, "disagree": 1, "too_close_to_tell": 2}, "mean_difference": -20.0, "mean_absolute_difference_as_percent_of_the_mean_size": 7.8, "mean_absolute_difference_in_changes_between_members_as_percent_of_their_mean_size": 93.8}, "ωB97M(2) against ωB97M-V": {"on_each_member's_sign": {"agree": 4, "disagree": 0}, "on_each_pair's_order": {"agree": 4, "disagree": 0, "too_close_to_tell": 2}, "mean_difference": 1.92, "mean_absolute_difference_as_percent_of_the_mean_size": 0.7, "mean_absolute_difference_in_changes_between_members_as_percent_of_their_mean_size": 13.7}, "CCSD(T) against ωB97M-V": {"on_each_member's_sign": {"agree": 4, "disagree": 0}, "on_each_pair's_order": {"agree": 4, "disagree": 0, "too_close_to_tell": 2}, "mean_difference": 4.12, "mean_absolute_difference_as_percent_of_the_mean_size": 1.6, "mean_absolute_difference_in_changes_between_members_as_percent_of_their_mean_size": 18.8}}}]}